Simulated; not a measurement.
{"formula": "Sc3Ru2Sn", "space_group": "P4/mmm", "property": "surface energy and work function", "of": {"face": "(0 0 1)", "terminations": ["Sn, with Sc at 1.94 Å beneath it as cut", "Sc, with Ru at 1.40 Å beneath it as cut"]}, "method": {"name": "r²SCAN on a slab", "program": "dft", "known_error": "In our r²SCAN tests, work functions were 0.2 eV too low on average and up to 0.7 (37 faces of 16 crystals), and five elements' mean surface energies within 21% of measurement; compounds' are untested."}, "notes": ["The surface stress is rough: in our test on one face of a metal, it went from 0.8 to 1.9 N/m with the mesh and the thickness.", "The cut breaks 36.2 Sc–Sn (3.05 Å) and 9.0 Ru–Sn (3.33 Å) bonds per nm², for the two new faces together.", "The slab's two sides differ, so its energy and stress are their means, and any pair of numbers is in the order of the terminations.", "The slab is bare and stoichiometric. A learned potential (PET-OMat) chose its cut and starting positions, from which r²SCAN relaxed it, with its middle held. A reconstruction may have been missed, and no other thickness was tried.", "The values leave out spin–orbit coupling."], "values": {"mean_surface_energy_J_per_m2": 1.21, "work_function_eV": [4.42, 3.05], "mean_tensile_surface_stress_averaged_over_directions_N_per_m": 3.1, "outer_atoms_move_out_from_slab_middle_A": [{"Sn": 0.05}, {"Sc": 0.05}]}, "structure": {"cell": {"a": 3.325, "c": 9.876}, "sites": [["Sc", "1a", 0, 0, 0], ["Sc", "2g", 0, 0, 0.304], ["Ru", "2h", 0.5, 0.5, 0.1624], ["Sn", "1d", 0.5, 0.5, 0.5]], "relaxed_in": "r²SCAN", "starting_structure": "a calculated one from the Open Quantum Materials Database", "slab": {"atoms": 12, "thickness_A": 19.8, "surface_cell": {"a": 3.33, "b": 3.33, "gamma": 90.0}}}, "ground_state": {"method": "r²SCAN", "program": "dft", "energy_above_hull_meV_per_atom": 2, "magnetic_order": "none"}, "run_times": {"this_property": ["The learned potential PET-OMat, first guess at the structure, which DFT may not use (6 atoms): 8 s on 4 vCPUs (AMD EPYC).", "The learned potential PET-OMat, screening and relaxations of candidate slabs, 3 runs (at most 112 atoms): from 40 s (1 face) to 5.0 min (14 faces) on 16 vCPUs (AMD EPYC), summing to 6.5 min.", "r²SCAN relaxation in a fixed cell, 3 runs (cell with vacuum): from 9 s (12 atoms, 121 k-points, 4 steps) to 3.5 min (60 atoms, 22 k-points, 6 steps) on 16 vCPUs, summing to 4.7 min.", "r²SCAN single point, 3 runs: from 15 s (6 atoms, 2,023 k-points) to 96 s (6 atoms, 2,142 k-points) on 4 vCPUs (Intel Xeon), summing to 2.7 min.", "r²SCAN single point, 3 runs: from 26 s (12 atoms, 1,020 k-points) to 2.5 min (60 atoms, 51 k-points, cell with vacuum) on 16 vCPUs (Intel Xeon), summing to 3.7 min.", "Together these used 4.2 vCPU-hours.", "These runs were for 3 cuts of its faces together."]}}